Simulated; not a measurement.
{"formula": "Au14InGe", "space_group": "Amm2", "property": "electric field gradients and quadrupole couplings", "method": {"name": "r²SCAN", "program": "dft", "known_error": "In our tests on 74 crystals, 83 quadrupole couplings of various elements lay typically 10% from the measured ones, and within 25% four times in five, though small ones can be far off."}, "notes": ["Spin–orbit coupling is left out, which can move the gradients at and beside Au and In. In our tests it moved some heavy elements' by next to nothing, and Bi's in Bi₂Se₃ by over half."], "caution": "Some of these results are doubtful; see the notes after them.", "structure": {"cell": {"a": 9.565, "b": 5.932, "c": 10.052}, "sites": [["Au", "2a", 0, 0, 0], ["Au", "2a", 0, 0, 0.5003], ["Au", "4c", 0.2499, 0, 0.1677], ["Au", "4c", 0.2494, 0, 0.6684], ["Au", "4d", 0, 0.2505, 0.7494], ["Au", "4e", 0.5, 0.2493, 0.2496], ["Au", "8f", 0.2496, 0.2484, 0.4184], ["In", "2b", 0.5, 0, 0.9981], ["Ge", "2b", 0.5, 0, 0.499]], "relaxed_in": "r²SCAN", "starting_structure": "a calculated one from the Alexandria database"}, "values": {"sites": null}, "ground_state": {"method": "r²SCAN", "program": "dft", "energy_above_hull_meV_per_atom": 50, "magnetic_order": "none"}, "notes_on_the_results": {"notes": ["The gradients are for atoms at rest. Vzz is the tensor's principal value of largest size, in 10²¹ V/m², and η its asymmetry. C_Q is the size of eQVzz/h, for ¹⁹⁷Au, which has spin 3/2 and Q = +547 mb (Stone, IAEA, INDC(NDS)-0833, 2021). A site's number counts its element's sites in the structure's order. None is given as a value, since a gradient at Au didn't settle.", "The gradient at Au1 didn't settle, since its Vzz of about −0.27 changes by 0.31 on a coarser mesh of k-points.", "The gradient at Au2 didn't settle, since its Vzz of about −1.10 changes by 0.29 on a coarser mesh of k-points.", "At Au3, Vzz = +3.49 towards a neighbouring In and η = 0.67, so ¹⁹⁷Au has C_Q = 46.2 MHz and its NQR line at 24.7 MHz. A coarser mesh of k-points changes it by 5%.", "At Au4, Vzz = +4.85 towards a neighbouring Ge and η = 0.57, so ¹⁹⁷Au has C_Q = 64.2 MHz and its NQR line at 33.8 MHz. A coarser mesh of k-points changes it by 5%.", "At Au5, Vzz = −1.86 towards a neighbouring Au and η = 0.65, so ¹⁹⁷Au has C_Q = 24.6 MHz and its NQR line at 13.1 MHz.", "At Au6, Vzz = +9.17 along c and η = 0.82, so ¹⁹⁷Au has C_Q = 121 MHz and its NQR line at 67.1 MHz.", "At Au7, Vzz = +5.38 towards a neighbouring Au and η = 0.69, so ¹⁹⁷Au has C_Q = 71.2 MHz and its NQR line at 38.3 MHz.", "By Löwdin's projections, Au4's d orbitals hold 9.77 electrons, and dxy + dx²−y² − (dxz + dyz)/2 − dz² is +0.02, with z along the axis of Vzz; Au6's d orbitals hold 9.72 electrons, and dxy + dx²−y² − (dxz + dyz)/2 − dz² is +0.05, with z along the axis of Vzz; Au7's d orbitals hold 9.75 electrons, and dxy + dx²−y² − (dxz + dyz)/2 − dz² is +0.02, with z along the axis of Vzz. These counts move charge from anions to cations, so they compare only between sites with like neighbours, and to about 0.03 electron. A positive imbalance makes Vzz more positive, but uneven p orbitals, which aren't counted, often outweigh it.", "Vzz at other sites: In +2.71, Ge −2.25.", "At another element's site that isn't called unsure, a coarser mesh of k-points may change the gradient by up to a quarter, or by 0.04 × 10²¹ V/m² where it is small."]}, "run_times": {"this_property": ["r²SCAN single point with electric field gradients, 2 runs (16 atoms, 800 eV cutoff): 99 s (336 k-points) and 3.3 min (640 k-points) on 16 vCPUs (Intel Xeon).", "r²SCAN single point (16 atoms, 864 k-points): 2.1 min on 16 vCPUs (Intel Xeon).", "Together these used 1.9 vCPU-hours."]}}